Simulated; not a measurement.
{"material": "Hf in Au", "family": "solutes and stacking faults in silver and gold", "design": {"metal": "Au", "solute": "Hf"}, "subject": "A solute's effect on the intrinsic stacking fault of an fcc metal", "method": "The DFT code: r²SCAN with PAW at 420 eV and Gaussian smearing of 0.2 eV, extrapolated to none. Periodic stacks of six close-packed layers of four atoms, with and without an intrinsic fault, have their atoms relaxed in a fixed cell, on a mesh of 15×15×5 k-points, or 17×17×6 in Cu. A solute's volume comes from the stress in a cube of 108 atoms, which the learned potential PET-OMat relaxes first. It has 6×6×6 k-points, or 3×3×3 where a solute off centre leaves too little symmetry, which moved three solutes' volumes by 0.3 to 0.8 Å³. Solutes from Ti to Co, Nb to Ru and Ta to Os are given a starting spin. If PET-OMat finds that a rattle lowers any stack with the solute, all four start from its rattled minima. Those stacks, and the ones with spin in Ag or Au, have 11×11×4 k-points, or 13×13×5 in Cu.", "check_against_measurements": {"summary": "Six pure metals' faults were compared with the medians of electron microscopy's values (among them Cockayne 1971, Stobbs 1971, Jenkins 1972, Carter 1977, Mills 1989 and Balk 2001), and the ratio between two of them was about 30% off. Five solutes' slopes were 1.6 mJ/m² off for each at.%, against 2.7 for predicting no change: Sn in Ag (Ruff 1967), and in Cu, where ours were all steeper, Al (Carter 1977 and others), Mn (Phil. Mag. A 56, 161, 1987), Zn (Howie 1961) and Ge (J. Phys. Soc. Japan 18 Suppl. II, 118, 1963), the last two being single alloys of 8 to 10 at.% that we set against other studies' pure Cu. A sixth, Mg in Al (Kritzinger 1967), whose measured change is within its own error, was missed by 36. Those slopes took the pure metal as the zero. After tests in thicker stacks the third layer replaced it, and the same five are then 0.95 mJ/m² off, which is no fresh test. Differences between solutes were tested only within Cu, while nothing checks a solute in Au or the added volume.", "properties": {"slope of the stacking-fault energy": {"bar": "missed, with an error of 1.6 mJ/m² on five solutes in Cu and Ag, which is just at the bar and beats the 2.7 of predicting no change, though counting an imprecise measurement in Al would make both about 15, and the slope's zero has since been changed", "least_change_taken_as_resolved": "2.4 mJ/m² per at.%"}}}, "limits": "All is at 0 K. The solute takes the place of a metal atom and lies at random, so it doesn't gather at the fault, and whether it would dissolve or precipitate isn't tested. Each solute has six images of itself two bond lengths away in its layer, with their spins parallel. The third layer is the slope's zero, which leaves out whatever the solute does from afar, as by swelling the lattice. For six solutes in Cu, five of them picked since their third layer lay far from the pure metal's value, stacks of twelve layers gave slopes within 1.0 mJ/m² of these with their own farthest layer as the zero, and within 2.6 with the pure metal as the zero. All four slopes that were checked in Cu were 0.4 to 1.2 mJ/m² too negative, so the sign of a slope smaller than that is unsure. A solute with spin starts from one state in each cell, and no lower one is sought. In the DFT code, another start lowered the unrelaxed stack with the solute beside the fault by 0.04 to 0.06 eV for Ti in Ag, by 0.02 for V in Au, and by under 0.01 for six other pairs. There 0.01 eV is 0.4 mJ/m² in the slope, so the sign of Ti's in Ag is unsure.", "values": [{"property": "volume that one dissolved atom adds", "value": 2.738, "unit": "Å³"}, {"property": "stacking-fault energy of the pure metal", "value": 32.428, "unit": "mJ/m²"}, {"property": "slope of the stacking-fault energy", "value": 0.879, "unit": "mJ/m² per at.%"}], "report": "Au is fcc here, with a = 4.124 Å and a bulk modulus of 153 GPa.\nIn the grain, Hf (in place of one Au, 12 neighbours at 2.89 Å and the next at 4.16) changes the volume by +2.74 Å³, or +16% of one Au atom's. The learned potential PET-OMat relaxed that cell, and r²SCAN's forces on it were too small to ask for a further step.\nAt 0 K, the intrinsic stacking fault of pure Au costs 32.4 mJ/m². With Hf as a quarter of the first, second or third layer from the fault, it costs 21.6, 7.5 or 9.1. In so thin a stack the solute's images can shift all three alike, so the third is taken as the zero. A random solution has the first two's differences from it on both sides of the fault, so each at.% changes the fault's energy by +0.88 mJ/m².", "cells": [{"cell": "clean grain", "dft_version": "0.2.0", "k_mesh": [6, 6, 6], "energy_eV": -1421658.4147126144, "stress_GPa": [[-0.0061, 0.0, 0.0], [0.0, -0.0061, 0.0], [0.0, 0.0, -0.0061]], "total_site_moment_bohr_magnetons": 0.0, "start_made_by": "the ideal lattice", "start_angstrom": {"symbols": ["Au", "Au", "Au", "Au", "Au", "Au", "Au", "Au", "Au", "Au", "Au", "Au", "Au", "Au", "Au", "Au", "Au", "Au", "Au", "Au", "Au", "Au", "Au", "Au", "Au", "Au", "Au", "Au", "Au", "Au", "Au", "Au", "Au", "Au", "Au", "Au", "Au", "Au", "Au", "Au", "Au", "Au", "Au", "Au", "Au", "Au", "Au", "Au", "Au", "Au", "Au", "Au", "Au", "Au", "Au", "Au", "Au", "Au", "Au", "Au", "Au", "Au", "Au", "Au", "Au", "Au", "Au", "Au", "Au", "Au", "Au", "Au", "Au", "Au", "Au", "Au", "Au", "Au", "Au", "Au", "Au", "Au", "Au", "Au", "Au", "Au", "Au", "Au", "Au", "Au", "Au", "Au", "Au", "Au", "Au", "Au", "Au", "Au", "Au", "Au", "Au", "Au", "Au", "Au", "Au", "Au", "Au", "Au"], "cell": [[12.3729, 0.0, 0.0], [0.0, 12.3729, 0.0], [0.0, 0.0, 12.3729]], "positions": [[0.0, 0.0, 0.0], [0.0, 2.06215, 2.06215], [2.06215, 0.0, 2.06215], [2.06215, 2.06215, 0.0], [0.0, 0.0, 4.1243], [0.0, 2.06215, 6.18645], [2.06215, 0.0, 6.18645], [2.06215, 2.06215, 4.1243], [0.0, 0.0, 8.2486], [0.0, 2.06215, 10.31075], [2.06215, 0.0, 10.31075], [2.06215, 2.06215, 8.2486], [0.0, 4.1243, 0.0], [0.0, 6.18645, 2.06215], [2.06215, 4.1243, 2.06215], [2.06215, 6.18645, 0.0], [0.0, 4.1243, 4.1243], [0.0, 6.18645, 6.18645], [2.06215, 4.1243, 6.18645], [2.06215, 6.18645, 4.1243], [0.0, 4.1243, 8.2486], [0.0, 6.18645, 10.31075], [2.06215, 4.1243, 10.31075], [2.06215, 6.18645, 8.2486], [0.0, 8.2486, 0.0], [0.0, 10.31075, 2.06215], [2.06215, 8.2486, 2.06215], [2.06215, 10.31075, 0.0], [0.0, 8.2486, 4.1243], [0.0, 10.31075, 6.18645], [2.06215, 8.2486, 6.18645], [2.06215, 10.31075, 4.1243], [0.0, 8.2486, 8.2486], [0.0, 10.31075, 10.31075], [2.06215, 8.2486, 10.31075], [2.06215, 10.31075, 8.2486], [4.1243, 0.0, 0.0], [4.1243, 2.06215, 2.06215], [6.18645, 0.0, 2.06215], [6.18645, 2.06215, 0.0], [4.1243, 0.0, 4.1243], [4.1243, 2.06215, 6.18645], [6.18645, 0.0, 6.18645], [6.18645, 2.06215, 4.1243], [4.1243, 0.0, 8.2486], [4.1243, 2.06215, 10.31075], [6.18645, 0.0, 10.31075], [6.18645, 2.06215, 8.2486], [4.1243, 4.1243, 0.0], [4.1243, 6.18645, 2.06215], [6.18645, 4.1243, 2.06215], [6.18645, 6.18645, 0.0], [4.1243, 4.1243, 4.1243], [4.1243, 6.18645, 6.18645], [6.18645, 4.1243, 6.18645], [6.18645, 6.18645, 4.1243], [4.1243, 4.1243, 8.2486], [4.1243, 6.18645, 10.31075], [6.18645, 4.1243, 10.31075], [6.18645, 6.18645, 8.2486], [4.1243, 8.2486, 0.0], [4.1243, 10.31075, 2.06215], [6.18645, 8.2486, 2.06215], [6.18645, 10.31075, 0.0], [4.1243, 8.2486, 4.1243], [4.1243, 10.31075, 6.18645], [6.18645, 8.2486, 6.18645], [6.18645, 10.31075, 4.1243], [4.1243, 8.2486, 8.2486], [4.1243, 10.31075, 10.31075], [6.18645, 8.2486, 10.31075], [6.18645, 10.31075, 8.2486], [8.2486, 0.0, 0.0], [8.2486, 2.06215, 2.06215], [10.31075, 0.0, 2.06215], [10.31075, 2.06215, 0.0], [8.2486, 0.0, 4.1243], [8.2486, 2.06215, 6.18645], [10.31075, 0.0, 6.18645], [10.31075, 2.06215, 4.1243], [8.2486, 0.0, 8.2486], [8.2486, 2.06215, 10.31075], [10.31075, 0.0, 10.31075], [10.31075, 2.06215, 8.2486], [8.2486, 4.1243, 0.0], [8.2486, 6.18645, 2.06215], [10.31075, 4.1243, 2.06215], [10.31075, 6.18645, 0.0], [8.2486, 4.1243, 4.1243], [8.2486, 6.18645, 6.18645], [10.31075, 4.1243, 6.18645], [10.31075, 6.18645, 4.1243], [8.2486, 4.1243, 8.2486], [8.2486, 6.18645, 10.31075], [10.31075, 4.1243, 10.31075], [10.31075, 6.18645, 8.2486], [8.2486, 8.2486, 0.0], [8.2486, 10.31075, 2.06215], [10.31075, 8.2486, 2.06215], [10.31075, 10.31075, 0.0], [8.2486, 8.2486, 4.1243], [8.2486, 10.31075, 6.18645], [10.31075, 8.2486, 6.18645], [10.31075, 10.31075, 4.1243], [8.2486, 8.2486, 8.2486], [8.2486, 10.31075, 10.31075], [10.31075, 8.2486, 10.31075], [10.31075, 10.31075, 8.2486]]}, "relaxed_by_dft_angstrom": {"symbols": ["Au", "Au", "Au", "Au", "Au", "Au", "Au", "Au", "Au", "Au", "Au", "Au", "Au", "Au", "Au", "Au", "Au", "Au", "Au", "Au", "Au", "Au", "Au", "Au", "Au", "Au", "Au", "Au", "Au", "Au", "Au", "Au", "Au", "Au", "Au", "Au", "Au", "Au", "Au", "Au", "Au", "Au", "Au", "Au", "Au", "Au", "Au", "Au", "Au", "Au", "Au", "Au", "Au", "Au", "Au", "Au", "Au", "Au", "Au", "Au", "Au", "Au", "Au", "Au", "Au", "Au", "Au", "Au", "Au", "Au", "Au", "Au", "Au", "Au", "Au", "Au", "Au", "Au", "Au", "Au", "Au", "Au", "Au", "Au", "Au", "Au", "Au", "Au", "Au", "Au", "Au", "Au", "Au", "Au", "Au", "Au", "Au", "Au", "Au", "Au", "Au", "Au", "Au", "Au", "Au", "Au", "Au", "Au"], "cell": [[12.3729, 0.0, 0.0], [0.0, 12.3729, 0.0], [0.0, 0.0, 12.3729]], "positions": [[0.0, 0.0, 0.0], [0.0, 2.06215, 2.06215], [2.06215, 0.0, 2.06215], [2.06215, 2.06215, 0.0], [0.0, 0.0, 4.1243], [0.0, 2.06215, 6.18645], [2.06215, 0.0, 6.18645], [2.06215, 2.06215, 4.1243], [0.0, 0.0, 8.2486], [0.0, 2.06215, 10.31075], [2.06215, 0.0, 10.31075], [2.06215, 2.06215, 8.2486], [0.0, 4.1243, 0.0], [0.0, 6.18645, 2.06215], [2.06215, 4.1243, 2.06215], [2.06215, 6.18645, 0.0], [0.0, 4.1243, 4.1243], [0.0, 6.18645, 6.18645], [2.06215, 4.1243, 6.18645], [2.06215, 6.18645, 4.1243], [0.0, 4.1243, 8.2486], [0.0, 6.18645, 10.31075], [2.06215, 4.1243, 10.31075], [2.06215, 6.18645, 8.2486], [0.0, 8.2486, 0.0], [0.0, 10.31075, 2.06215], [2.06215, 8.2486, 2.06215], [2.06215, 10.31075, 0.0], [0.0, 8.2486, 4.1243], [0.0, 10.31075, 6.18645], [2.06215, 8.2486, 6.18645], [2.06215, 10.31075, 4.1243], [0.0, 8.2486, 8.2486], [0.0, 10.31075, 10.31075], [2.06215, 8.2486, 10.31075], [2.06215, 10.31075, 8.2486], [4.1243, 0.0, 0.0], [4.1243, 2.06215, 2.06215], [6.18645, 0.0, 2.06215], [6.18645, 2.06215, 0.0], [4.1243, 0.0, 4.1243], [4.1243, 2.06215, 6.18645], [6.18645, 0.0, 6.18645], [6.18645, 2.06215, 4.1243], [4.1243, 0.0, 8.2486], [4.1243, 2.06215, 10.31075], [6.18645, 0.0, 10.31075], [6.18645, 2.06215, 8.2486], [4.1243, 4.1243, 0.0], [4.1243, 6.18645, 2.06215], [6.18645, 4.1243, 2.06215], [6.18645, 6.18645, 0.0], [4.1243, 4.1243, 4.1243], [4.1243, 6.18645, 6.18645], [6.18645, 4.1243, 6.18645], [6.18645, 6.18645, 4.1243], [4.1243, 4.1243, 8.2486], [4.1243, 6.18645, 10.31075], [6.18645, 4.1243, 10.31075], [6.18645, 6.18645, 8.2486], [4.1243, 8.2486, 0.0], [4.1243, 10.31075, 2.06215], [6.18645, 8.2486, 2.06215], [6.18645, 10.31075, 0.0], [4.1243, 8.2486, 4.1243], [4.1243, 10.31075, 6.18645], [6.18645, 8.2486, 6.18645], [6.18645, 10.31075, 4.1243], [4.1243, 8.2486, 8.2486], [4.1243, 10.31075, 10.31075], [6.18645, 8.2486, 10.31075], [6.18645, 10.31075, 8.2486], [8.2486, 0.0, 0.0], [8.2486, 2.06215, 2.06215], [10.31075, 0.0, 2.06215], [10.31075, 2.06215, 0.0], [8.2486, 0.0, 4.1243], [8.2486, 2.06215, 6.18645], [10.31075, 0.0, 6.18645], [10.31075, 2.06215, 4.1243], [8.2486, 0.0, 8.2486], [8.2486, 2.06215, 10.31075], [10.31075, 0.0, 10.31075], [10.31075, 2.06215, 8.2486], [8.2486, 4.1243, 0.0], [8.2486, 6.18645, 2.06215], [10.31075, 4.1243, 2.06215], [10.31075, 6.18645, 0.0], [8.2486, 4.1243, 4.1243], [8.2486, 6.18645, 6.18645], [10.31075, 4.1243, 6.18645], [10.31075, 6.18645, 4.1243], [8.2486, 4.1243, 8.2486], [8.2486, 6.18645, 10.31075], [10.31075, 4.1243, 10.31075], [10.31075, 6.18645, 8.2486], [8.2486, 8.2486, 0.0], [8.2486, 10.31075, 2.06215], [10.31075, 8.2486, 2.06215], [10.31075, 10.31075, 0.0], [8.2486, 8.2486, 4.1243], [8.2486, 10.31075, 6.18645], [10.31075, 8.2486, 6.18645], [10.31075, 10.31075, 4.1243], [8.2486, 8.2486, 8.2486], [8.2486, 10.31075, 10.31075], [10.31075, 8.2486, 10.31075], [10.31075, 10.31075, 8.2486]]}}, {"cell": "grain with one Hf", "site": "in place of one Au, 12 neighbours at 2.89 Å and the next at 4.16", "energy_from_the_grain_eV": 0.0, "k_mesh": [6, 6, 6], "energy_eV": -1424229.6628979198, "stress_GPa": [[-0.227, -0.0, -0.0], [-0.0, -0.227, -0.0], [-0.0, -0.0, -0.227]], "total_site_moment_bohr_magnetons": 0.0, "start_made_by": "relaxation in the learned potential PET-OMat", "start_angstrom": {"symbols": ["Hf", "Au", "Au", "Au", "Au", "Au", "Au", "Au", "Au", "Au", "Au", "Au", "Au", "Au", "Au", "Au", "Au", "Au", "Au", "Au", "Au", "Au", "Au", "Au", "Au", "Au", "Au", "Au", "Au", "Au", "Au", "Au", "Au", "Au", "Au", "Au", "Au", "Au", "Au", "Au", "Au", "Au", "Au", "Au", "Au", "Au", "Au", "Au", "Au", "Au", "Au", "Au", "Au", "Au", "Au", "Au", "Au", "Au", "Au", "Au", "Au", "Au", "Au", "Au", "Au", "Au", "Au", "Au", "Au", "Au", "Au", "Au", "Au", "Au", "Au", "Au", "Au", "Au", "Au", "Au", "Au", "Au", "Au", "Au", "Au", "Au", "Au", "Au", "Au", "Au", "Au", "Au", "Au", "Au", "Au", "Au", "Au", "Au", "Au", "Au", "Au", "Au", "Au", "Au", "Au", "Au", "Au", "Au"], "cell": [[12.3729, 0.0, 0.0], [0.0, 12.3729, 0.0], [0.0, 0.0, 12.3729]], "positions": [[0.001142, 0.002503, 0.005775], [0.001142, 2.04522, 2.048492], [2.043859, 0.002503, 2.048492], [2.043859, 2.04522, 0.005775], [0.001142, 0.002503, 4.162299], [0.001142, 2.075138, 6.192225], [2.073776, 0.002503, 6.192225], [2.062559, 2.06392, 4.12804], [0.001142, 0.002503, 8.222151], [0.001142, 2.04522, 10.335958], [2.043859, 0.002503, 10.335958], [2.062559, 2.06392, 8.25641], [0.001142, 4.159027, 0.005775], [0.001142, 6.188953, 2.07841], [2.062559, 4.124768, 2.067192], [2.073776, 6.188953, 0.005775], [0.001142, 4.129297, 4.132569], [0.001142, 6.188953, 6.192225], [2.066008, 4.128126, 6.192225], [2.066008, 6.188953, 4.131398], [0.001142, 4.129297, 8.251881], [0.001142, 6.188953, 10.306041], [2.062559, 4.124768, 10.317258], [2.066008, 6.188953, 8.253052], [0.001142, 8.218879, 0.005775], [0.001142, 10.332686, 2.048492], [2.062559, 8.253139, 2.067192], [2.043859, 10.332686, 0.005775], [0.001142, 8.248609, 4.132569], [0.001142, 10.302769, 6.192225], [2.066008, 8.24978, 6.192225], [2.062559, 10.313986, 4.12804], [0.001142, 8.248609, 8.251881], [0.001142, 10.332686, 10.335958], [2.062559, 8.253139, 10.317258], [2.062559, 10.313986, 8.25641], [4.157665, 0.002503, 0.005775], [4.123406, 2.06392, 2.067192], [6.187592, 0.002503, 2.07841], [6.187592, 2.075138, 0.005775], [4.127935, 0.002503, 4.132569], [4.126765, 2.067369, 6.192225], [6.187592, 0.002503, 6.192225], [6.187592, 2.067369, 4.131398], [4.127935, 0.002503, 8.251881], [4.123406, 2.06392, 10.317258], [6.187592, 0.002503, 10.306041], [6.187592, 2.067369, 8.253052], [4.127935, 4.129297, 0.005775], [4.126765, 6.188953, 2.070641], [6.187592, 4.128126, 2.070641], [6.187592, 6.188953, 0.005775], [4.124041, 4.125403, 4.128675], [4.126709, 6.188953, 6.192225], [6.187592, 4.128071, 6.192225], [6.187592, 6.188953, 4.131343], [4.124041, 4.125403, 8.255775], [4.126765, 6.188953, 10.313809], [6.187592, 4.128126, 10.313809], [6.187592, 6.188953, 8.253107], [4.127935, 8.248609, 0.005775], [4.123406, 10.313986, 2.067192], [6.187592, 8.24978, 2.070641], [6.187592, 10.302769, 0.005775], [4.124041, 8.252503, 4.128675], [4.126765, 10.310537, 6.192225], [6.187592, 8.249835, 6.192225], [6.187592, 10.310537, 4.131398], [4.124041, 8.252503, 8.255775], [4.123406, 10.313986, 10.317258], [6.187592, 8.24978, 10.313809], [6.187592, 10.310537, 8.253052], [8.217518, 0.002503, 0.005775], [8.251777, 2.06392, 2.067192], [10.331324, 0.002503, 2.048492], [10.331324, 2.04522, 0.005775], [8.247248, 0.002503, 4.132569], [8.248418, 2.067369, 6.192225], [10.301407, 0.002503, 6.192225], [10.312624, 2.06392, 4.12804], [8.247248, 0.002503, 8.251881], [8.251777, 2.06392, 10.317258], [10.331324, 0.002503, 10.335958], [10.312624, 2.06392, 8.25641], [8.247248, 4.129297, 0.005775], [8.248418, 6.188953, 2.070641], [10.312624, 4.124768, 2.067192], [10.301407, 6.188953, 0.005775], [8.251142, 4.125403, 4.128675], [8.248474, 6.188953, 6.192225], [10.309175, 4.128126, 6.192225], [10.309175, 6.188953, 4.131398], [8.251142, 4.125403, 8.255775], [8.248418, 6.188953, 10.313809], [10.312624, 4.124768, 10.317258], [10.309175, 6.188953, 8.253052], [8.247248, 8.248609, 0.005775], [8.251777, 10.313986, 2.067192], [10.312624, 8.253139, 2.067192], [10.331324, 10.332686, 0.005775], [8.251142, 8.252503, 4.128675], [8.248418, 10.310537, 6.192225], [10.309175, 8.24978, 6.192225], [10.312624, 10.313986, 4.12804], [8.251142, 8.252503, 8.255775], [8.251777, 10.313986, 10.317258], [10.312624, 8.253139, 10.317258], [10.312624, 10.313986, 8.25641]]}, "relaxed_by_dft_angstrom": {"symbols": ["Hf", "Au", "Au", "Au", "Au", "Au", "Au", "Au", "Au", "Au", "Au", "Au", "Au", "Au", "Au", "Au", "Au", "Au", "Au", "Au", "Au", "Au", "Au", "Au", "Au", "Au", "Au", "Au", "Au", "Au", "Au", "Au", "Au", "Au", "Au", "Au", "Au", "Au", "Au", "Au", "Au", "Au", "Au", "Au", "Au", "Au", "Au", "Au", "Au", "Au", "Au", "Au", "Au", "Au", "Au", "Au", "Au", "Au", "Au", "Au", "Au", "Au", "Au", "Au", "Au", "Au", "Au", "Au", "Au", "Au", "Au", "Au", "Au", "Au", "Au", "Au", "Au", "Au", "Au", "Au", "Au", "Au", "Au", "Au", "Au", "Au", "Au", "Au", "Au", "Au", "Au", "Au", "Au", "Au", "Au", "Au", "Au", "Au", "Au", "Au", "Au", "Au", "Au", "Au", "Au", "Au", "Au", "Au"], "cell": [[12.3729, 0.0, 0.0], [0.0, 12.3729, 0.0], [0.0, 0.0, 12.3729]], "positions": [[0.001142, 0.002503, 0.005775], [0.001142, 2.04522, 2.048492], [2.043859, 0.002503, 2.048492], [2.043859, 2.04522, 0.005775], [0.001142, 0.002503, 4.162299], [0.001142, 2.075138, 6.192225], [2.073776, 0.002503, 6.192225], [2.062559, 2.06392, 4.12804], [0.001142, 0.002503, 8.222151], [0.001142, 2.04522, 10.335958], [2.043859, 0.002503, 10.335958], [2.062559, 2.06392, 8.25641], [0.001142, 4.159027, 0.005775], [0.001142, 6.188953, 2.07841], [2.062559, 4.124768, 2.067192], [2.073776, 6.188953, 0.005775], [0.001142, 4.129297, 4.132569], [0.001142, 6.188953, 6.192225], [2.066008, 4.128126, 6.192225], [2.066008, 6.188953, 4.131398], [0.001142, 4.129297, 8.251881], [0.001142, 6.188953, 10.306041], [2.062559, 4.124768, 10.317258], [2.066008, 6.188953, 8.253052], [0.001142, 8.218879, 0.005775], [0.001142, 10.332686, 2.048492], [2.062559, 8.253138, 2.067192], [2.043859, 10.332686, 0.005775], [0.001142, 8.248609, 4.132569], [0.001142, 10.302769, 6.192225], [2.066008, 8.24978, 6.192225], [2.062559, 10.313986, 4.12804], [0.001142, 8.248609, 8.251881], [0.001142, 10.332686, 10.335958], [2.062559, 8.253138, 10.317258], [2.062559, 10.313986, 8.25641], [4.157665, 0.002503, 0.005775], [4.123406, 2.06392, 2.067192], [6.187592, 0.002503, 2.07841], [6.187592, 2.075138, 0.005775], [4.127935, 0.002503, 4.132569], [4.126765, 2.067369, 6.192225], [6.187592, 0.002503, 6.192225], [6.187592, 2.067369, 4.131398], [4.127935, 0.002503, 8.251881], [4.123406, 2.06392, 10.317258], [6.187592, 0.002503, 10.306041], [6.187592, 2.067369, 8.253052], [4.127935, 4.129297, 0.005775], [4.126765, 6.188953, 2.070641], [6.187592, 4.128126, 2.070641], [6.187592, 6.188953, 0.005775], [4.124041, 4.125403, 4.128675], [4.12671, 6.188953, 6.192225], [6.187592, 4.128071, 6.192225], [6.187592, 6.188953, 4.131343], [4.124041, 4.125403, 8.255775], [4.126765, 6.188953, 10.313809], [6.187592, 4.128126, 10.313809], [6.187592, 6.188953, 8.253107], [4.127935, 8.248609, 0.005775], [4.123406, 10.313986, 2.067192], [6.187592, 8.24978, 2.070641], [6.187592, 10.302769, 0.005775], [4.124041, 8.252503, 4.128675], [4.126765, 10.310537, 6.192225], [6.187592, 8.249835, 6.192225], [6.187592, 10.310537, 4.131398], [4.124041, 8.252503, 8.255775], [4.123406, 10.313986, 10.317258], [6.187592, 8.24978, 10.313809], [6.187592, 10.310537, 8.253052], [8.217518, 0.002503, 0.005775], [8.251777, 2.06392, 2.067192], [10.331324, 0.002503, 2.048492], [10.331324, 2.04522, 0.005775], [8.247248, 0.002503, 4.132569], [8.248418, 2.067369, 6.192225], [10.301407, 0.002503, 6.192225], [10.312624, 2.06392, 4.12804], [8.247248, 0.002503, 8.251881], [8.251777, 2.06392, 10.317258], [10.331324, 0.002503, 10.335958], [10.312624, 2.06392, 8.25641], [8.247248, 4.129297, 0.005775], [8.248418, 6.188953, 2.070641], [10.312624, 4.124768, 2.067192], [10.301407, 6.188953, 0.005775], [8.251142, 4.125403, 4.128675], [8.248474, 6.188953, 6.192225], [10.309176, 4.128126, 6.192225], [10.309176, 6.188953, 4.131398], [8.251142, 4.125403, 8.255775], [8.248418, 6.188953, 10.313809], [10.312624, 4.124768, 10.317258], [10.309176, 6.188953, 8.253052], [8.247248, 8.248609, 0.005775], [8.251777, 10.313986, 2.067192], [10.312624, 8.253138, 2.067192], [10.331324, 10.332686, 0.005775], [8.251142, 8.252503, 4.128675], [8.248418, 10.310537, 6.192225], [10.309176, 8.24978, 6.192225], [10.312624, 10.313986, 4.12804], [8.251142, 8.252503, 8.255775], [8.251777, 10.313986, 10.317258], [10.312624, 8.253138, 10.317258], [10.312624, 10.313986, 8.25641]]}}, {"cell": "close-packed stack, pure, with no fault", "dft_version": "0.2.0", "k_mesh": [15, 15, 5], "energy_eV": -315924.10330173257, "stress_GPa": [[-0.015, 0.0, -0.0], [0.0, -0.015, -0.0], [-0.0, -0.0, -0.097]], "total_site_moment_bohr_magnetons": 0.0, "start_made_by": "the ideal lattice", "start_angstrom": {"symbols": ["Au", "Au", "Au", "Au", "Au", "Au", "Au", "Au", "Au", "Au", "Au", "Au", "Au", "Au", "Au", "Au", "Au", "Au", "Au", "Au", "Au", "Au", "Au", "Au"], "cell": [[5.832217, -0.0, -0.0], [2.916108, 5.050848, -0.0], [0.0, -0.0, 14.285955]], "positions": [[0.0, 0.0, 0.0], [1.458054, 2.525424, -0.0], [2.916108, -0.0, -0.0], [4.374163, 2.525424, -0.0], [1.458054, 0.841808, 2.380993], [2.916108, 3.367232, 2.380993], [4.374163, 0.841808, 2.380993], [5.832217, 3.367232, 2.380993], [2.916108, 1.683616, 4.761985], [4.374163, 4.20904, 4.761985], [5.832217, 1.683616, 4.761985], [7.290271, 4.20904, 4.761985], [4.374163, 2.525424, 7.142978], [2.916108, -0.0, 7.142978], [1.458054, 2.525424, 7.142978], [-0.0, -0.0, 7.142978], [5.832217, 3.367232, 9.52397], [4.374163, 0.841808, 9.52397], [2.916108, 3.367232, 9.52397], [1.458054, 0.841808, 9.52397], [7.290271, 4.20904, 11.904963], [5.832217, 1.683616, 11.904963], [4.374163, 4.20904, 11.904963], [2.916108, 1.683616, 11.904963]]}, "relaxed_by_dft_angstrom": {"symbols": ["Au", "Au", "Au", "Au", "Au", "Au", "Au", "Au", "Au", "Au", "Au", "Au", "Au", "Au", "Au", "Au", "Au", "Au", "Au", "Au", "Au", "Au", "Au", "Au"], "cell": [[5.832217, 0.0, 0.0], [2.916108, 5.050848, 0.0], [0.0, 0.0, 14.285955]], "positions": [[0.0, 0.0, 0.0], [1.458054, 2.525424, 0.0], [2.916109, 0.0, 0.0], [4.374163, 2.525424, 0.0], [1.458054, 0.841808, 2.380993], [2.916108, 3.367232, 2.380993], [4.374163, 0.841808, 2.380993], [5.832217, 3.367232, 2.380993], [2.916108, 1.683616, 4.761985], [4.374162, 4.20904, 4.761985], [5.832217, 1.683616, 4.761985], [7.290271, 4.20904, 4.761985], [4.374163, 2.525424, 7.142978], [2.916109, 0.0, 7.142978], [1.458054, 2.525424, 7.142978], [0.0, 0.0, 7.142978], [5.832217, 3.367232, 9.52397], [4.374163, 0.841808, 9.52397], [2.916108, 3.367232, 9.52397], [1.458054, 0.841808, 9.52397], [7.290271, 4.20904, 11.904963], [5.832217, 1.683616, 11.904963], [4.374162, 4.20904, 11.904963], [2.916108, 1.683616, 11.904963]]}}, {"cell": "close-packed stack, pure, with a fault", "dft_version": "0.2.0", "k_mesh": [15, 15, 5], "energy_eV": -315924.04367956345, "stress_GPa": [[0.1428, 0.0055, 0.0061], [0.0055, 0.1492, -0.0035], [0.0061, -0.0035, -0.6227]], "total_site_moment_bohr_magnetons": 0.0, "start_made_by": "the ideal lattice", "start_angstrom": {"symbols": ["Au", "Au", "Au", "Au", "Au", "Au", "Au", "Au", "Au", "Au", "Au", "Au", "Au", "Au", "Au", "Au", "Au", "Au", "Au", "Au", "Au", "Au", "Au", "Au"], "cell": [[5.832217, -0.0, -0.0], [2.916108, 5.050848, -0.0], [-1.458054, 0.841808, 14.285955]], "positions": [[0.0, 0.0, 0.0], [1.458054, 2.525424, -0.0], [2.916108, -0.0, -0.0], [4.374163, 2.525424, -0.0], [1.458054, 0.841808, 2.380993], [2.916108, 3.367232, 2.380993], [4.374163, 0.841808, 2.380993], [5.832217, 3.367232, 2.380993], [2.916108, 1.683616, 4.761985], [4.374163, 4.20904, 4.761985], [5.832217, 1.683616, 4.761985], [7.290271, 4.20904, 4.761985], [4.374163, 2.525424, 7.142978], [5.832217, 5.050848, 7.142978], [1.458054, 2.525424, 7.142978], [2.916108, 5.050848, 7.142978], [5.832217, 3.367232, 9.52397], [4.374163, 0.841808, 9.52397], [2.916108, 3.367232, 9.52397], [1.458054, 0.841808, 9.52397], [1.458054, 4.20904, 11.904963], [0.0, 1.683616, 11.904963], [4.374163, 4.20904, 11.904963], [2.916108, 1.683616, 11.904963]]}, "relaxed_by_dft_angstrom": {"symbols": ["Au", "Au", "Au", "Au", "Au", "Au", "Au", "Au", "Au", "Au", "Au", "Au", "Au", "Au", "Au", "Au", "Au", "Au", "Au", "Au", "Au", "Au", "Au", "Au"], "cell": [[5.832217, 0.0, 0.0], [2.916108, 5.050848, 0.0], [-1.458054, 0.841808, 14.285955]], "positions": [[-7.6e-05, 4.4e-05, 0.008715], [1.457978, 2.525468, 0.008715], [2.916033, 4.4e-05, 0.008715], [4.374087, 2.525468, 0.008715], [1.45807, 0.841799, 2.394103], [2.916124, 3.367223, 2.394103], [4.374178, 0.841799, 2.394103], [5.832232, 3.367223, 2.394103], [2.916099, 1.683621, 4.766628], [4.374153, 4.209045, 4.766628], [5.832208, 1.683621, 4.766628], [7.290262, 4.209045, 4.766628], [4.374172, 2.525419, 7.138335], [5.832226, 5.050843, 7.138335], [1.458063, 2.525419, 7.138335], [2.916117, 5.050843, 7.138335], [5.832201, 3.367241, 9.51086], [4.374147, 0.841817, 9.51086], [2.916093, 3.367241, 9.51086], [1.458039, 0.841817, 9.51086], [1.45813, 4.208996, 11.896248], [7.6e-05, 1.683572, 11.896248], [4.374238, 4.208996, 11.896248], [2.916184, 1.683572, 11.896248]]}}, {"cell": "close-packed stack, one Hf, with no fault", "k_mesh": [15, 15, 5], "energy_eV": -318494.78612973157, "stress_GPa": [[-0.2637, -0.0, -0.0], [-0.0, -0.2637, -0.0], [-0.0, -0.0, -0.0209]], "total_site_moment_bohr_magnetons": 0.0, "start_made_by": "the ideal lattice", "start_angstrom": {"symbols": ["Hf", "Au", "Au", "Au", "Au", "Au", "Au", "Au", "Au", "Au", "Au", "Au", "Au", "Au", "Au", "Au", "Au", "Au", "Au", "Au", "Au", "Au", "Au", "Au"], "cell": [[5.844945, -0.0, 0.0], [2.922472, 5.061871, 0.0], [0.0, 0.0, 14.317132]], "positions": [[0.0, 0.0, 0.0], [1.461236, 2.530935, 0.0], [2.922472, -0.0, 0.0], [4.383708, 2.530935, 0.0], [1.461236, 0.843645, 2.386189], [2.922472, 3.37458, 2.386189], [4.383708, 0.843645, 2.386189], [5.844945, 3.37458, 2.386189], [2.922472, 1.68729, 4.772377], [4.383708, 4.218225, 4.772377], [5.844945, 1.68729, 4.772377], [7.306181, 4.218225, 4.772377], [4.383708, 2.530935, 7.158566], [2.922472, 0.0, 7.158566], [1.461236, 2.530935, 7.158566], [-0.0, 0.0, 7.158566], [5.844945, 3.37458, 9.544755], [4.383708, 0.843645, 9.544755], [2.922472, 3.37458, 9.544755], [1.461236, 0.843645, 9.544755], [7.306181, 4.218225, 11.930943], [5.844945, 1.68729, 11.930943], [4.383708, 4.218225, 11.930943], [2.922472, 1.68729, 11.930943]]}, "relaxed_by_dft_angstrom": {"symbols": ["Hf", "Au", "Au", "Au", "Au", "Au", "Au", "Au", "Au", "Au", "Au", "Au", "Au", "Au", "Au", "Au", "Au", "Au", "Au", "Au", "Au", "Au", "Au", "Au"], "cell": [[5.844945, 0.0, 0.0], [2.922472, 5.061871, 0.0], [0.0, 0.0, 14.317132]], "positions": [[-0.0, -0.0, -0.0], [1.461236, 2.530935, -0.0], [2.922472, -0.0, -0.0], [4.383708, 2.530935, -0.0], [1.447376, 0.835643, 2.35878], [2.922472, 3.390584, 2.35878], [4.397568, 0.835643, 2.35878], [5.844944, 3.37458, 2.438186], [2.922472, 1.68729, 4.769329], [4.380111, 4.220302, 4.781171], [5.844945, 1.683136, 4.781171], [7.309778, 4.220302, 4.781171], [4.383708, 2.530935, 7.158566], [2.922472, -0.0, 7.158566], [1.461236, 2.530935, 7.158566], [-0.0, -0.0, 7.158566], [5.844944, 3.37458, 9.547803], [4.387306, 0.841568, 9.535961], [2.922472, 3.378734, 9.535961], [1.457639, 0.841568, 9.535961], [7.320041, 4.226227, 11.958352], [5.844945, 1.671286, 11.958352], [4.369848, 4.226227, 11.958352], [2.922472, 1.68729, 11.878946]]}}, {"cell": "close-packed stack, one Hf in layer 1 from a fault", "k_mesh": [15, 15, 5], "energy_eV": -318494.74615500047, "stress_GPa": [[-0.1246, -0.0027, -0.0094], [-0.0027, -0.1278, 0.0054], [-0.0094, 0.0054, -0.2632]], "total_site_moment_bohr_magnetons": 0.0, "start_made_by": "the ideal lattice", "start_angstrom": {"symbols": ["Hf", "Au", "Au", "Au", "Au", "Au", "Au", "Au", "Au", "Au", "Au", "Au", "Au", "Au", "Au", "Au", "Au", "Au", "Au", "Au", "Au", "Au", "Au", "Au"], "cell": [[5.844945, -0.0, 0.0], [2.922472, 5.061871, 0.0], [-1.461236, 0.843645, 14.317132]], "positions": [[0.0, 0.0, 0.0], [1.461236, 2.530935, 0.0], [2.922472, -0.0, 0.0], [4.383708, 2.530935, 0.0], [1.461236, 0.843645, 2.386189], [2.922472, 3.37458, 2.386189], [4.383708, 0.843645, 2.386189], [5.844945, 3.37458, 2.386189], [2.922472, 1.68729, 4.772377], [4.383708, 4.218225, 4.772377], [5.844945, 1.68729, 4.772377], [7.306181, 4.218225, 4.772377], [4.383708, 2.530935, 7.158566], [5.844945, 5.061871, 7.158566], [1.461236, 2.530935, 7.158566], [2.922472, 5.061871, 7.158566], [5.844945, 3.37458, 9.544755], [4.383708, 0.843645, 9.544755], [2.922472, 3.37458, 9.544755], [1.461236, 0.843645, 9.544755], [1.461236, 4.218225, 11.930943], [0.0, 1.68729, 11.930943], [4.383708, 4.218225, 11.930943], [2.922472, 1.68729, 11.930943]]}, "relaxed_by_dft_angstrom": {"symbols": ["Hf", "Au", "Au", "Au", "Au", "Au", "Au", "Au", "Au", "Au", "Au", "Au", "Au", "Au", "Au", "Au", "Au", "Au", "Au", "Au", "Au", "Au", "Au", "Au"], "cell": [[5.844945, 0.0, 0.0], [2.922472, 5.061871, 0.0], [-1.461236, 0.843645, 14.317132]], "positions": [[-0.005423, 0.00313, -0.001228], [1.456052, 2.533928, -0.001151], [2.918676, -0.004685, 0.012203], [4.385867, 2.536565, 0.012203], [1.455598, 0.833057, 2.369153], [2.928822, 3.384757, 2.369153], [4.408448, 0.829361, 2.375152], [5.848498, 3.372528, 2.43204], [2.926934, 1.684714, 4.78063], [4.386006, 4.216899, 4.789245], [5.85317, 1.682463, 4.776562], [7.314473, 4.213515, 4.776562], [4.388358, 2.528713, 7.15634], [5.849194, 5.058955, 7.15634], [1.459818, 2.531753, 7.155813], [2.919801, 5.063413, 7.155965], [5.850483, 3.371383, 9.537377], [4.378778, 0.846491, 9.539676], [2.914173, 3.37011, 9.523558], [1.460958, 0.853067, 9.523558], [1.456415, 4.244033, 11.949565], [-0.024761, 1.678561, 11.949565], [4.37853, 4.221215, 11.875442], [2.920353, 1.688514, 11.957601]]}}, {"cell": "close-packed stack, one Hf in layer 2 from a fault", "k_mesh": [15, 15, 5], "energy_eV": -318494.77225171885, "stress_GPa": [[-0.2148, 0.0176, 0.0189], [0.0176, -0.1945, -0.0109], [0.0189, -0.0109, -0.1879]], "total_site_moment_bohr_magnetons": 0.0, "start_made_by": "the ideal lattice", "start_angstrom": {"symbols": ["Au", "Au", "Au", "Au", "Hf", "Au", "Au", "Au", "Au", "Au", "Au", "Au", "Au", "Au", "Au", "Au", "Au", "Au", "Au", "Au", "Au", "Au", "Au", "Au"], "cell": [[5.844945, -0.0, 0.0], [2.922472, 5.061871, 0.0], [-1.461236, 0.843645, 14.317132]], "positions": [[0.0, 0.0, 0.0], [1.461236, 2.530935, 0.0], [2.922472, -0.0, 0.0], [4.383708, 2.530935, 0.0], [1.461236, 0.843645, 2.386189], [2.922472, 3.37458, 2.386189], [4.383708, 0.843645, 2.386189], [5.844945, 3.37458, 2.386189], [2.922472, 1.68729, 4.772377], [4.383708, 4.218225, 4.772377], [5.844945, 1.68729, 4.772377], [7.306181, 4.218225, 4.772377], [4.383708, 2.530935, 7.158566], [5.844945, 5.061871, 7.158566], [1.461236, 2.530935, 7.158566], [2.922472, 5.061871, 7.158566], [5.844945, 3.37458, 9.544755], [4.383708, 0.843645, 9.544755], [2.922472, 3.37458, 9.544755], [1.461236, 0.843645, 9.544755], [1.461236, 4.218225, 11.930943], [0.0, 1.68729, 11.930943], [4.383708, 4.218225, 11.930943], [2.922472, 1.68729, 11.930943]]}, "relaxed_by_dft_angstrom": {"symbols": ["Au", "Au", "Au", "Au", "Hf", "Au", "Au", "Au", "Au", "Au", "Au", "Au", "Au", "Au", "Au", "Au", "Au", "Au", "Au", "Au", "Au", "Au", "Au", "Au"], "cell": [[5.844945, 0.0, 0.0], [2.922472, 5.061871, 0.0], [-1.461236, 0.843645, 14.317132]], "positions": [[0.003794, 0.01043, 0.039162], [1.4541, 2.522434, 0.039162], [2.896403, 0.015051, 0.032656], [4.383958, 2.530791, -0.052271], [1.460205, 0.84424, 2.387319], [2.922794, 3.374394, 2.395698], [4.383006, 0.844306, 2.396968], [5.844021, 3.374858, 2.396968], [2.917593, 1.675303, 4.74552], [4.39165, 4.228444, 4.74552], [5.869168, 1.673305, 4.750953], [7.306629, 4.217966, 4.828648], [4.388273, 2.5283, 7.154733], [5.845852, 5.061347, 7.175864], [1.471498, 2.52297, 7.157446], [2.934501, 5.056966, 7.157446], [5.847962, 3.368911, 9.531359], [4.390127, 0.843866, 9.531359], [2.920022, 3.375995, 9.541402], [1.456332, 0.846476, 9.536219], [1.448447, 4.225609, 11.923882], [-0.008376, 1.692126, 11.930473], [4.383602, 4.223718, 11.912418], [2.917662, 1.684636, 11.912418]]}}, {"cell": "close-packed stack, one Hf in layer 3 from a fault", "k_mesh": [15, 15, 5], "energy_eV": -318494.76934864424, "stress_GPa": [[-0.188, 0.007, 0.0057], [0.007, -0.1799, -0.0033], [0.0057, -0.0033, -0.2358]], "total_site_moment_bohr_magnetons": 0.0, "start_made_by": "the ideal lattice", "start_angstrom": {"symbols": ["Au", "Au", "Au", "Au", "Au", "Au", "Au", "Au", "Hf", "Au", "Au", "Au", "Au", "Au", "Au", "Au", "Au", "Au", "Au", "Au", "Au", "Au", "Au", "Au"], "cell": [[5.844945, -0.0, 0.0], [2.922472, 5.061871, 0.0], [-1.461236, 0.843645, 14.317132]], "positions": [[0.0, 0.0, 0.0], [1.461236, 2.530935, 0.0], [2.922472, -0.0, 0.0], [4.383708, 2.530935, 0.0], [1.461236, 0.843645, 2.386189], [2.922472, 3.37458, 2.386189], [4.383708, 0.843645, 2.386189], [5.844945, 3.37458, 2.386189], [2.922472, 1.68729, 4.772377], [4.383708, 4.218225, 4.772377], [5.844945, 1.68729, 4.772377], [7.306181, 4.218225, 4.772377], [4.383708, 2.530935, 7.158566], [5.844945, 5.061871, 7.158566], [1.461236, 2.530935, 7.158566], [2.922472, 5.061871, 7.158566], [5.844945, 3.37458, 9.544755], [4.383708, 0.843645, 9.544755], [2.922472, 3.37458, 9.544755], [1.461236, 0.843645, 9.544755], [1.461236, 4.218225, 11.930943], [0.0, 1.68729, 11.930943], [4.383708, 4.218225, 11.930943], [2.922472, 1.68729, 11.930943]]}, "relaxed_by_dft_angstrom": {"symbols": ["Au", "Au", "Au", "Au", "Au", "Au", "Au", "Au", "Hf", "Au", "Au", "Au", "Au", "Au", "Au", "Au", "Au", "Au", "Au", "Au", "Au", "Au", "Au", "Au"], "cell": [[5.844945, 0.0, 0.0], [2.922472, 5.061871, 0.0], [-1.461236, 0.843645, 14.317132]], "positions": [[-0.002353, 0.001358, 0.007935], [1.465346, 2.528562, -0.010305], [2.91873, 0.005865, 0.00543], [4.376758, 2.531243, 0.00543], [1.466342, 0.85375, 2.424552], [2.916274, 3.365106, 2.424552], [4.363017, 0.855591, 2.421217], [5.84582, 3.374075, 2.345187], [2.922975, 1.686999, 4.77286], [4.384241, 4.217918, 4.77633], [5.845721, 1.686999, 4.776398], [7.306821, 4.217698, 4.776398], [4.379485, 2.519152, 7.126729], [5.853038, 5.07142, 7.126729], [1.48448, 2.517515, 7.131038], [2.922232, 5.062009, 7.20749], [5.847438, 3.37314, 9.532609], [4.381561, 0.844885, 9.556157], [2.929156, 3.367639, 9.535583], [1.470589, 0.841326, 9.535583], [1.460045, 4.217384, 11.920612], [0.000133, 1.688742, 11.920612], [4.377166, 4.222002, 11.922526], [2.914203, 1.692064, 11.929668]]}}], "run_times": ["r²SCAN equation of state in the DFT code (1 atoms): 14 s on 16 vCPUs (Intel Xeon).", "vibrations with the learned potential PET-OMat (108 atoms): 68 s on 16 vCPUs (Intel Xeon).", "search for sites, and vibrations, with the learned potential PET-OMat (108 atoms): 107 s on 16 vCPUs (AMD EPYC).", "r²SCAN relaxation, 4 runs (24 to 108 atoms): 36 to 234 s each on 16 vCPUs (AMD EPYC, Intel Xeon).", "r²SCAN relaxation, 4 runs (24 atoms): 57 to 426 s each on 60 vCPUs (AMD EPYC).", "search for states of lower symmetry with the learned potential PET-OMat (24 atoms): 16 s on 16 vCPUs (Intel Xeon)."]}